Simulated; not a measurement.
{"formula": "NaAgSnBr6", "space_group": "P312", "property": "orbital make-up of the electronic states", "method": {"name": "r²SCAN+rVV10, with Löwdin's projections of the states", "program": "our DFT code", "known_error": "In our tests on 61 crystals, our DFT code and VASP agreed within 0.05 eV on a centre and 1 point on a share nine times in ten, but another choice of orbitals often changes a share by 10 to 60% of itself, and typically moves a centre by 0.1 eV, or by 0.3 for an early metal's d and 0.7 for a metal's p."}, "notes": ["Our DFT code projects the states on free atoms' orbitals, made orthogonal by Löwdin's method, and our own script averages over energy, so counts and shares are approximate.", "A shell's centre is the mean energy of the middle 80% of its filled states, over all its element's atoms, and its marks are the means around their 10% and 90% points. Its count includes its share of the bonds, so a formally empty shell has one too.", "Energies are from the valence-band top, and states are counted down to −12 eV, or −17 for Sn 5s, Sn 5p and Br 4p. A shell may have gaps between its marks, so its centre is a mean and needn't be a level. Weight in a distant band can pull a mark far out, and the centre too.", "The shares of the highest filled and the lowest empty state are means over any states that are degenerate with them. Those within 0.3 eV can differ, since a flatter band nearby can outweigh that state.", "The rest of the states lies in shells that aren't named, such as most elements' outer s, or in no orbital, as between the atoms. Most metals' empty p shells aren't projected on, so their neighbours' counts and shares take in part of that weight.", "These states are calculated without spin–orbit coupling, which would split Br 4p and Sn 5p.", "The remaining notes are on the crystal's structure and ground state.", "r²SCAN+rVV10 puts Cu's and Ag's filled d levels too high, so such a compound's gap is typically 1 to 2 eV too narrow, and can close."], "structure": {"cell": {"a": 6.965, "c": 6.384}, "sites": [["Na", "1a", 0, 0, 0], ["Ag", "1d", "1/3", "2/3", 0.5], ["Sn", "1f", "2/3", "1/3", 0.5], ["Br", "6l", 0.3632, 0.0216, 0.7389]], "relaxed_in": "r²SCAN+rVV10", "starting_structure": "a calculated one from the Alexandria database"}, "values": {"filled_shells": {"Ag 4d": {"electrons_per_atom": 9.9, "centre_eV": -2.02, "lower_mark_eV": -3.3, "upper_mark_eV": -0.3}, "Sn 5s": {"electrons_per_atom": 1.2, "centre_eV": -8.28, "lower_mark_eV": -15.3, "upper_mark_eV": -7.4}, "Sn 5p": {"electrons_per_atom": 1.9, "centre_eV": null, "lower_mark_eV": null, "upper_mark_eV": -3.6}, "Br 4p": {"electrons_per_atom": 5.4, "centre_eV": -2.36, "lower_mark_eV": -4.2, "upper_mark_eV": -0.8}}, "shares_within_0.3_eV_of_the_valence_band_top_percent": {"Br 4p": 58, "Ag 4d": 40, "the rest": 1}, "shares_within_0.3_eV_of_the_conduction_band_bottom_percent": {"Br 4p": 51, "Sn 5s": 36, "Ag 4d": 1, "the rest": 12}, "shares_of_the_highest_filled_state_percent": {"Br 4p": 62, "Ag 4d": 38, "the rest": 1}, "shares_of_the_lowest_empty_state_percent": {"Br 4p": 45, "Sn 5s": 34, "Ag 4d": 1, "the rest": 20}}, "ground_state": {"method": "r²SCAN+rVV10", "program": "our DFT code", "energy_above_hull_meV_per_atom": 37, "magnetic_order": "none"}, "notes_on_the_results": {"notes": ["Part of Sn 5p lies far down, among the s bands, which pull its lower mark down to −14.8 eV, and can pull its centre too, which comes out at −6.81 eV, so neither is given as a value."]}, "run_times": {"this_property": ["Our DFT code, r²SCAN+rVV10 single point with density of states (9 atoms, 5×5×5 k-mesh, 9×9×9 k-mesh for the density of states): 25 s on 16 vCPUs (Intel Xeon)."]}}